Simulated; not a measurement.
{"material": "Gd on ZnSe(001)", "family": "semiconductors under one contact", "design": {"semiconductor": "ZnSe", "face": "(001)", "contact": "Gd"}, "name": "Gd on ZnSe(001)", "semiconductor": "ZnSe", "semiconductor_face": "(001)", "contact": "Gd", "contact_structure": "hcp", "contact_space_group": "P6_3/mmc", "spin": "none, so any magnetic order is left out", "terminating_element": null, "segregated_element": null, "method": "Periodic cells of alternating semiconductor and contact, each with two interfaces and its own orientation of the contact, which takes the strain. The learned potential PET-MAD chose each cell's endings and arrangement. Our DFT code then relaxed all but the semiconductor's middle in r²SCAN (PAW, 480 eV). A barrier joins r²SCAN's Fermi level to the bulk's HSE06 band edges through the electrostatic potential in that middle, with spin–orbit coupling in the valence edge. It and the interface energy are means of the cell's two interfaces. The interface energy is against the bulk semiconductor and the strained contact, whose strain energy is the learned potential's, at the chemical potentials given, which are in the middle of any range that is left free, and against the pure element for any added atoms. That with no reservoir has each cell at the potentials that favour it least, of those that the two crystals allow. A relaxation has settled once its forces are under 0.12 eV/Å and the next step promises under 0.03 eV, or once they are under 0.35 eV/Å and two steps have gained under 0.03 eV.", "check_against_measurements": {"summary": "The calculated electron barriers were compared with 84 published values, for cleanly laid metals and a few silicides on 16 semiconductors, and their difference between two semiconductors under one contact was 0.42 eV off (root mean square), or 0.38 eV without two partly finished cases. Diamond, SiC, GaN and ZnO were then set aside, as their barriers had been 0.6 to 1.2 eV off in separate checks of changing the contact, and on the other eleven it was 0.30 eV off, against 0.58 eV for predicting none, with barriers that were 0.16 eV too low on average, and nearly 0.4 eV on ZnS, ZnTe and CdTe. The difference between two contacts on one III–V crystal was worse than predicting none, and so was that between two nitrides or other such compounds on Si or Ge. On Ge, counting a later comparison, six of the seven contacts that were calculated under 0.35 eV measure 0.49 to 0.60. The ordered alloys, InAs, GaSb, AlSb, AlP, BP, BAs, BeTe, CdSe, the polar faces of CdS, compound contacts on any of these but Si and Ge, hole barriers, interface energies and the effect of changing the face are unchecked.", "properties": {"electron barrier": {"bar": "missed, with an error in a change of 0.42 eV, against a bar of 0.40 and 1.50 for predicting no change, once two partly finished cases are counted", "least_change_taken_as_resolved": "0.45 eV"}}, "failed": {"a barrier's change between two contacts on one III–V crystal": "an error in a change of 0.22 eV, against a bar of 0.40 and 0.17 for predicting no change", "a barrier's change between two nitrides or other such compounds on Si or Ge": "an error in a change of 0.36 eV, against a bar of 0.40 and 0.26 for predicting no change"}}, "known_limit": "Where our DFT code holds a lanthanide's 4f shell in the core, it uses pslibrary's PAW files with an added f projector. That projector was set by agreement with VASP, so a repeat in VASP isn't wholly independent.", "notes": ["the 4f electrons of Gd are held in the core, as for a trivalent atom", "every interface is clean and at 0 K; the search lets the outer 3 to 4 Å of each crystal mix, which for a reactive metal can take up most or all of the contact, as that may be only 11 Å thick", "the search is short and can miss the lowest arrangement, and the barriers have no image lowering or band bending", "the k-mesh is shifted to leave out the zone's centre, so states at a band's very edge aren't sampled; a negative barrier means that the Fermi level lies in the band, and its size is rough", "VASP supplied the band edges' small steps from the k-mesh to the true extrema, and the spin–orbit shift", "the learned potential was given Y in place of Gd"], "caution": "Some of these results are doubtful; see the notes after them.", "electron_barrier_eV": 0.36, "hole_barrier_eV": 1.93, "hse06_band_gap_eV": 2.29, "interface_energy_J_per_m2": -3.16, "interface_energy_with_no_reservoir_J_per_m2": -2.43, "values_are": "means over the cells", "cells_without_a_result": 0, "barrier_standard_error_eV": 0.12, "barrier_standard_error_is": "from the difference between a cell's two interfaces", "chemical_potentials_against_the_elements_eV": {"Zn": -0.85, "Se": -0.85, "Gd": 0.0}, "cells": [{"contact_face": "(10-10)", "contact_strains_percent": [-2.3, -5.3], "area_angstrom2": 96.3, "formula": "Gd50Se58Zn48", "electron_barrier_eV": 0.25, "hole_barrier_eV": 2.04, "interface_energy_J_per_m2": -3.33, "rough_electron_barriers_at_the_semiconductors_upper_and_lower_faces_from_the_field_in_its_middle_eV": [0.2, 0.31], "k_mesh": [4, 4, 1], "largest_force_eV_per_angstrom": 0.152, "relaxation_settled": false, "thickest_mixed_layer_angstrom": 5.6, "contact_atoms": 50, "contact_atoms_over_3.6_angstrom_from_the_semiconductors": 12, "structure_from_the_learned_potential": {"lattice_angstrom": [[4.007, 8.015, 0.0], [-8.015, 8.015, 0.0], [-1.821, 5.854, 41.38]], "species": ["Gd", "Gd", "Gd", "Zn", "Gd", "Gd", "Se", "Se", "Zn", "Zn", "Gd", "Gd", "Gd", "Gd", "Gd", "Gd", "Se", "Se", "Se", "Gd", "Gd", "Se", "Se", "Gd", "Se", "Gd", "Zn", "Zn", "Zn", "Se", "Se", "Se", "Se", "Se", "Se", "Zn", "Zn", "Zn", "Zn", "Zn", "Zn", "Se", "Se", "Se", "Se", "Se", "Se", "Zn", "Zn", "Zn", "Zn", "Zn", "Zn", "Se", "Se", "Se", "Se", "Se", "Se", "Zn", "Zn", "Zn", "Zn", "Zn", "Zn", "Se", "Se", "Se", "Se", "Se", "Se", "Zn", "Zn", "Zn", "Zn", "Zn", "Zn", "Se", "Se", "Se", "Se", "Se", "Se", "Zn", "Zn", "Zn", "Zn", "Zn", "Zn", "Se", "Se", "Se", "Se", "Se", "Se", "Zn", "Zn", "Zn", "Zn", "Zn", "Zn", "Se", "Se", "Se", "Se", "Se", "Se", "Zn", "Gd", "Zn", "Gd", "Gd", "Se", "Zn", "Se", "Se", "Se", "Gd", "Zn", "Gd", "Gd", "Se", "Se", "Gd", "Zn", "Gd", "Gd", "Gd", "Zn", "Se", "Se", "Gd", "Gd", "Gd", "Gd", "Gd", "Gd", "Gd", "Gd", "Gd", "Gd", "Gd", "Gd", "Gd", "Gd", "Gd", "Gd", "Gd", "Gd", "Gd", "Gd", "Gd", "Gd", "Gd", "Gd", "Gd"], "cartesian_positions_angstrom": [[1.67, 5.57, -17.608], [-7.284, 6.689, -16.373], [1.172, 10.936, -16.887], [1.855, 7.899, -15.895], [-3.845, 7.607, -16.423], [-1.053, 5.716, -15.405], [1.395, 4.016, -15.231], [-2.378, 3.549, -14.162], [-5.718, 8.095, -14.422], [-2.254, 10.041, -15.457], [-0.202, 1.68, -14.415], [2.158, 6.168, -13.386], [-0.964, 12.824, -14.35], [0.087, 9.161, -13.86], [-3.056, 7.695, -13.021], [-4.621, 10.756, -13.681], [-0.562, 6.48, -12.691], [2.543, 8.615, -12.099], [-3.338, 13.104, -12.584], [-1.976, 3.312, -11.389], [-6.536, 7.835, -11.677], [0.908, 2.908, -11.852], [-4.07, 5.519, -11.409], [-1.796, 11.126, -11.029], [-4.06, 9.501, -11.171], [0.33, 8.001, -10.45], [1.982, 5.545, -10.41], [-2.596, 6.034, -9.457], [-6.042, 10.165, -9.63], [-1.951, 3.92, -8.591], [-1.943, 8.161, -8.658], [-6.15, 7.933, -8.706], [2.018, 8.097, -8.399], [-1.995, 12.138, -8.517], [-5.924, 12.127, -8.364], [-4.119, 8.026, -7.183], [-0.054, 11.987, -7.105], [0.021, 4.017, -7.056], [0.025, 8.0, -7.026], [4.03, 7.991, -7.055], [-3.869, 12.005, -7.024], [0.009, 2.002, -5.679], [-0.017, 5.999, -5.656], [-0.01, 10.029, -5.664], [-3.993, 6.032, -5.747], [-4.012, 9.969, -5.703], [-3.996, 14.021, -5.65], [-6.011, 6.011, -4.25], [-6.011, 10.018, -4.25], [2.004, 6.011, -4.25], [-2.004, 2.004, -4.25], [-2.004, 6.011, -4.25], [-2.004, 10.018, -4.25], [-6.011, 8.014, -2.834], [-6.011, 12.022, -2.834], [2.004, 8.014, -2.834], [-2.004, 4.007, -2.834], [-2.004, 8.014, -2.834], [-2.004, 12.022, -2.834], [-4.007, 4.007, -1.417], [-4.007, 8.014, -1.417], [-4.007, 12.022, -1.417], [-8.014, 8.014, -1.417], [0.0, 4.007, -1.417], [0.0, 8.014, -1.417], [-4.007, 6.011, 0.0], [-4.007, 10.018, 0.0], [-4.007, 14.025, 0.0], [0.0, 2.004, 0.0], [0.0, 6.011, 0.0], [0.0, 10.018, 0.0], [-2.004, 2.004, 1.417], [-2.004, 6.011, 1.417], [-2.004, 10.018, 1.417], [-6.011, 6.011, 1.417], [-6.011, 10.018, 1.417], [2.004, 6.011, 1.417], [-2.004, 4.007, 2.834], [-2.004, 8.014, 2.834], [-2.004, 12.022, 2.834], [-6.011, 8.014, 2.834], [-6.011, 12.022, 2.834], [2.004, 8.014, 2.834], [-8.014, 8.014, 4.25], [0.0, 4.007, 4.25], [0.0, 8.014, 4.25], [-4.007, 4.007, 4.25], [-4.007, 8.014, 4.25], [-4.007, 12.022, 4.25], [-0.062, 2.006, 5.704], [0.035, 6.008, 5.73], [0.003, 10.014, 5.721], [-4.107, 5.996, 5.636], [-3.964, 10.03, 5.698], [-3.938, 14.028, 5.624], [-2.126, 6.014, 6.932], [-6.016, 10.125, 7.004], [-2.034, 13.976, 7.15], [2.174, 6.056, 7.03], [1.966, 9.912, 7.164], [-1.979, 10.017, 7.163], [-6.183, 8.08, 8.334], [-1.994, 4.006, 8.531], [-1.936, 7.914, 8.45], [2.145, 4.094, 8.459], [-1.872, 12.053, 8.735], [1.923, 7.922, 8.797], [-4.071, 7.523, 9.557], [0.007, 5.774, 9.268], [-7.896, 7.965, 10.102], [-3.764, 4.626, 10.601], [-3.947, 12.537, 10.672], [-4.357, 9.776, 10.932], [-5.46, 6.974, 11.44], [0.313, 10.084, 11.823], [-1.446, 6.49, 11.62], [1.467, 4.619, 11.806], [1.547, 7.58, 12.079], [-3.647, 15.239, 12.364], [-2.316, 9.07, 12.612], [-6.416, 9.873, 12.813], [-2.391, 11.943, 13.194], [-0.941, 2.368, 14.716], [-0.463, 4.97, 13.79], [1.024, 7.182, 15.054], [0.193, 10.612, 14.652], [-5.037, 13.224, 14.281], [-5.636, 6.438, 14.452], [-8.293, 7.881, 14.744], [-4.333, 8.913, 14.762], [-3.014, 5.321, 14.893], [-1.692, 7.641, 16.071], [-2.99, 11.129, 15.924], [1.459, 2.644, 16.257], [2.142, 8.839, 17.147], [-4.775, 8.337, 17.7], [1.077, 5.73, 18.054], [-0.855, 10.137, 18.367], [-3.588, 14.393, 17.476], [-1.551, 4.046, 17.282], [-4.452, 5.2, 17.404], [-4.365, 11.345, 19.169], [0.897, 8.386, 20.598], [-1.592, 12.912, 20.586], [0.346, 1.996, 19.53], [-2.105, 6.826, 19.491], [-2.099, 9.611, 21.68], [3.476, 6.632, 20.921], [1.532, 11.557, 20.8], [-5.276, 8.242, 21.132], [0.406, 5.052, 21.692], [-2.506, 14.196, 23.829], [3.875, 9.505, 23.259], [-2.675, 6.454, 22.876], [3.367, 3.48, 22.581], [0.42, 7.9, 24.092]]}, "structure_relaxed_in_r2scan": {"lattice_angstrom": [[4.007, 8.015, 0.0], [-8.015, 8.015, 0.0], [-1.94, 6.075, 41.338]], "species": ["Gd", "Gd", "Gd", "Zn", "Gd", "Gd", "Se", "Se", "Zn", "Zn", "Gd", "Gd", "Gd", "Gd", "Gd", "Gd", "Se", "Se", "Se", "Gd", "Gd", "Se", "Se", "Gd", "Se", "Gd", "Zn", "Zn", "Zn", "Se", "Se", "Se", "Se", "Se", "Se", "Zn", "Zn", "Zn", "Zn", "Zn", "Zn", "Se", "Se", "Se", "Se", "Se", "Se", "Zn", "Zn", "Zn", "Zn", "Zn", "Zn", "Se", "Se", "Se", "Se", "Se", "Se", "Zn", "Zn", "Zn", "Zn", "Zn", "Zn", "Se", "Se", "Se", "Se", "Se", "Se", "Zn", "Zn", "Zn", "Zn", "Zn", "Zn", "Se", "Se", "Se", "Se", "Se", "Se", "Zn", "Zn", "Zn", "Zn", "Zn", "Zn", "Se", "Se", "Se", "Se", "Se", "Se", "Zn", "Zn", "Zn", "Zn", "Zn", "Zn", "Se", "Se", "Se", "Se", "Se", "Se", "Zn", "Gd", "Zn", "Gd", "Gd", "Se", "Zn", "Se", "Se", "Se", "Gd", "Zn", "Gd", "Gd", "Se", "Se", "Gd", "Zn", "Gd", "Gd", "Gd", "Zn", "Se", "Se", "Gd", "Gd", "Gd", "Gd", "Gd", "Gd", "Gd", "Gd", "Gd", "Gd", "Gd", "Gd", "Gd", "Gd", "Gd", "Gd", "Gd", "Gd", "Gd", "Gd", "Gd", "Gd", "Gd", "Gd", "Gd"], "cartesian_positions_angstrom": [[1.452, 5.758, -17.869], [-7.705, 6.0, -15.873], [1.372, 10.679, -16.977], [1.814, 7.809, -15.813], [-3.967, 7.381, -16.685], [-0.976, 5.711, -15.364], [1.669, 4.303, -15.289], [-2.353, 3.492, -14.284], [-5.783, 8.049, -14.639], [-2.31, 10.215, -15.503], [-0.07, 1.777, -14.524], [1.987, 6.031, -12.908], [-0.85, 12.786, -14.502], [0.077, 9.149, -13.87], [-3.095, 7.814, -13.355], [-4.59, 10.759, -13.706], [-0.751, 6.491, -12.454], [2.636, 8.722, -12.097], [-3.307, 13.189, -12.847], [-1.844, 3.598, -11.565], [-6.437, 7.743, -11.796], [1.015, 3.133, -11.95], [-4.097, 5.661, -11.441], [-1.839, 11.3, -11.14], [-3.973, 9.473, -11.178], [0.332, 8.205, -10.415], [2.072, 5.925, -9.925], [-2.584, 6.055, -9.512], [-5.932, 10.22, -9.783], [-1.984, 3.896, -8.633], [-1.962, 8.13, -8.561], [-6.147, 8.011, -8.723], [1.995, 8.044, -8.271], [-2.011, 12.116, -8.511], [-5.928, 12.087, -8.334], [-4.153, 8.039, -7.197], [-0.051, 12.002, -7.143], [-0.026, 3.993, -7.095], [-0.04, 7.964, -6.962], [4.087, 8.007, -7.055], [-3.866, 12.0, -7.01], [0.004, 2.007, -5.661], [-0.021, 5.952, -5.629], [-0.009, 10.038, -5.656], [-4.004, 6.032, -5.734], [-4.01, 9.965, -5.671], [-3.988, 14.028, -5.634], [-6.011, 6.011, -4.25], [-6.011, 10.018, -4.25], [2.004, 6.011, -4.25], [-2.004, 2.004, -4.25], [-2.004, 6.011, -4.25], [-2.004, 10.018, -4.25], [-6.011, 8.014, -2.834], [-6.011, 12.022, -2.834], [2.004, 8.014, -2.834], [-2.004, 4.007, -2.834], [-2.004, 8.014, -2.834], [-2.004, 12.022, -2.834], [-4.007, 4.007, -1.417], [-4.007, 8.014, -1.417], [-4.007, 12.022, -1.417], [-8.014, 8.014, -1.417], [0.0, 4.007, -1.417], [0.0, 8.014, -1.417], [-4.007, 6.011, 0.0], [-4.007, 10.018, 0.0], [-4.007, 14.025, 0.0], [0.0, 2.004, 0.0], [0.0, 6.011, 0.0], [0.0, 10.018, 0.0], [-2.004, 2.004, 1.417], [-2.004, 6.011, 1.417], [-2.004, 10.018, 1.417], [-6.011, 6.011, 1.417], [-6.011, 10.018, 1.417], [2.004, 6.011, 1.417], [-2.004, 4.007, 2.834], [-2.004, 8.014, 2.834], [-2.004, 12.022, 2.834], [-6.011, 8.014, 2.834], [-6.011, 12.022, 2.834], [2.004, 8.014, 2.834], [-8.014, 8.014, 4.25], [0.0, 4.007, 4.25], [0.0, 8.014, 4.25], [-4.007, 4.007, 4.25], [-4.007, 8.014, 4.25], [-4.007, 12.022, 4.25], [-0.061, 2.003, 5.674], [0.048, 6.004, 5.694], [-0.004, 10.016, 5.691], [-4.108, 5.997, 5.619], [-3.965, 10.028, 5.683], [-3.934, 14.023, 5.602], [-2.115, 6.013, 6.904], [-6.023, 10.093, 7.019], [-2.039, 13.96, 7.163], [2.192, 6.051, 7.035], [1.96, 9.895, 7.148], [-1.977, 10.034, 7.175], [-6.214, 8.052, 8.34], [-1.988, 4.004, 8.447], [-1.933, 7.912, 8.416], [2.17, 4.068, 8.435], [-1.859, 12.049, 8.697], [1.909, 7.924, 8.705], [-4.064, 7.537, 9.519], [0.03, 5.738, 9.312], [-7.948, 7.959, 10.143], [-3.694, 4.601, 10.599], [-3.916, 12.461, 10.726], [-4.369, 9.664, 10.952], [-5.46, 6.978, 11.423], [0.195, 10.062, 11.797], [-1.502, 6.415, 11.596], [1.49, 4.596, 11.835], [1.532, 7.584, 12.057], [-3.668, 15.211, 12.379], [-2.365, 8.946, 12.709], [-6.397, 9.853, 12.896], [-2.48, 11.875, 13.234], [-0.969, 2.419, 14.755], [-0.445, 5.018, 13.856], [0.952, 7.368, 14.942], [0.141, 10.645, 14.647], [-5.136, 13.234, 14.452], [-5.71, 6.392, 14.478], [-8.385, 7.926, 14.714], [-4.384, 8.898, 14.868], [-3.024, 5.406, 14.901], [-1.672, 7.682, 16.239], [-3.058, 11.169, 15.983], [1.404, 2.534, 16.36], [2.052, 8.878, 17.187], [-4.789, 8.238, 17.855], [1.048, 5.719, 18.041], [-0.94, 10.129, 18.6], [-3.62, 14.463, 17.564], [-1.589, 4.058, 17.331], [-4.523, 5.056, 17.352], [-4.332, 11.308, 19.231], [0.75, 8.242, 20.606], [-1.586, 13.08, 20.451], [0.359, 1.921, 19.518], [-2.163, 6.716, 19.619], [-2.076, 9.508, 21.8], [3.387, 6.779, 21.06], [1.619, 11.412, 20.912], [-5.234, 8.24, 21.202], [0.557, 4.928, 21.511], [-2.781, 14.44, 23.918], [4.048, 9.826, 23.23], [-2.33, 6.372, 23.076], [3.615, 3.555, 22.536], [0.769, 8.399, 24.114]]}}, {"contact_face": "(10-10)", "contact_strains_percent": [3.0, -0.2], "area_angstrom2": 64.2, "formula": "Gd25Se39Zn32", "electron_barrier_eV": 0.47, "hole_barrier_eV": 1.82, "interface_energy_J_per_m2": -2.99, "rough_electron_barriers_at_the_semiconductors_upper_and_lower_faces_from_the_field_in_its_middle_eV": [0.71, 0.23], "k_mesh": [6, 2, 1], "largest_force_eV_per_angstrom": 0.077, "relaxation_settled": true, "thickest_mixed_layer_angstrom": 4.5, "contact_atoms": 25, "contact_atoms_over_3.6_angstrom_from_the_semiconductors": 5, "structure_from_the_learned_potential": {"lattice_angstrom": [[4.007, 4.007, 0.0], [-8.015, 8.015, 0.0], [4.335, -0.506, 37.583]], "species": ["Gd", "Gd", "Gd", "Gd", "Gd", "Gd", "Se", "Se", "Zn", "Se", "Gd", "Gd", "Gd", "Se", "Se", "Zn", "Gd", "Zn", "Zn", "Se", "Se", "Se", "Se", "Zn", "Zn", "Zn", "Zn", "Se", "Se", "Se", "Se", "Zn", "Zn", "Zn", "Zn", "Se", "Se", "Se", "Se", "Zn", "Zn", "Zn", "Zn", "Se", "Se", "Se", "Se", "Zn", "Zn", "Zn", "Zn", "Se", "Se", "Se", "Se", "Zn", "Zn", "Zn", "Zn", "Se", "Se", "Se", "Se", "Zn", "Zn", "Zn", "Zn", "Se", "Se", "Se", "Se", "Zn", "Zn", "Gd", "Se", "Gd", "Gd", "Zn", "Se", "Se", "Se", "Se", "Zn", "Se", "Gd", "Gd", "Gd", "Gd", "Gd", "Gd", "Gd", "Gd", "Gd", "Gd", "Gd", "Gd"], "cartesian_positions_angstrom": [[-0.363, 3.75, -16.554], [-3.181, 6.449, -16.411], [-5.861, 9.162, -16.445], [2.94, 4.4, -15.444], [0.356, 6.936, -15.058], [-2.569, 9.756, -15.072], [-1.784, 5.034, -14.374], [-4.651, 7.781, -14.26], [-5.277, 10.182, -13.427], [-1.635, 1.563, -12.921], [0.309, 3.598, -12.898], [-7.16, 7.974, -12.207], [-3.083, 6.527, -12.322], [-1.864, 9.237, -12.255], [-0.625, 5.671, -11.114], [1.311, 2.187, -10.345], [-2.009, 2.139, -10.199], [-4.937, 5.892, -9.89], [-2.543, 5.975, -9.469], [-6.039, 8.032, -8.928], [2.032, 3.905, -8.597], [-1.955, 8.116, -8.445], [-2.026, 3.974, -8.172], [-7.883, 7.955, -7.23], [-4.084, 8.119, -7.219], [0.119, 3.969, -6.993], [-0.106, 8.02, -6.87], [0.031, 1.911, -5.712], [0.004, 5.967, -5.612], [-4.029, 6.128, -5.688], [-4.018, 10.041, -5.722], [-6.011, 6.011, -4.25], [2.004, 2.004, -4.25], [-2.004, 2.004, -4.25], [-2.004, 6.011, -4.25], [-6.011, 8.014, -2.834], [2.004, 4.007, -2.834], [-2.004, 4.007, -2.834], [-2.004, 8.014, -2.834], [0.0, 8.014, -1.417], [-4.007, 8.014, -1.417], [4.007, 4.007, -1.417], [0.0, 4.007, -1.417], [-4.007, 6.011, 0.0], [-4.007, 10.018, 0.0], [0.0, 2.004, 0.0], [0.0, 6.011, 0.0], [-2.004, 2.004, 1.417], [-2.004, 6.011, 1.417], [-2.004, 10.018, 1.417], [2.004, 2.004, 1.417], [-2.004, 4.007, 2.834], [-2.004, 8.014, 2.834], [-6.011, 8.014, 2.834], [2.004, 4.007, 2.834], [4.007, 4.007, 4.25], [0.0, 4.007, 4.25], [0.0, 8.014, 4.25], [-4.007, 8.014, 4.25], [0.03, 2.018, 5.645], [-0.071, 6.04, 5.697], [-3.996, 5.985, 5.714], [-3.998, 9.995, 5.65], [-2.009, 2.139, 6.964], [-2.031, 9.888, 7.086], [-5.986, 9.902, 7.07], [-2.029, 6.036, 7.216], [2.103, 4.089, 8.223], [-5.926, 7.855, 8.491], [-2.056, 3.999, 8.641], [-2.204, 8.02, 8.737], [0.172, 4.221, 9.652], [-4.377, 5.112, 9.989], [-4.049, 11.977, 10.342], [1.932, 2.007, 10.926], [-4.22, 7.958, 10.938], [-2.015, 4.898, 11.666], [0.812, 4.142, 11.969], [-2.641, 10.215, 12.075], [-0.208, 7.148, 12.154], [-1.084, 1.314, 12.56], [-3.393, 6.6, 13.668], [-0.681, 3.605, 13.862], [-5.98, 9.322, 14.231], [-1.407, 8.619, 14.241], [-4.047, 11.372, 14.436], [1.073, 5.876, 14.618], [-2.102, 5.136, 15.903], [-4.611, 7.802, 16.01], [0.626, 2.603, 16.225], [-0.152, 7.247, 17.909], [-2.747, 9.941, 17.918], [2.558, 4.631, 18.042], [-3.401, 6.53, 19.173], [-6.098, 9.283, 19.215], [-0.784, 3.894, 19.328]]}, "structure_relaxed_in_r2scan": {"lattice_angstrom": [[4.007, 4.007, 0.0], [-8.015, 8.015, 0.0], [3.599, -0.124, 37.717]], "species": ["Gd", "Gd", "Gd", "Gd", "Gd", "Gd", "Se", "Se", "Zn", "Se", "Gd", "Gd", "Gd", "Se", "Se", "Zn", "Gd", "Zn", "Zn", "Se", "Se", "Se", "Se", "Zn", "Zn", "Zn", "Zn", "Se", "Se", "Se", "Se", "Zn", "Zn", "Zn", "Zn", "Se", "Se", "Se", "Se", "Zn", "Zn", "Zn", "Zn", "Se", "Se", "Se", "Se", "Zn", "Zn", "Zn", "Zn", "Se", "Se", "Se", "Se", "Zn", "Zn", "Zn", "Zn", "Se", "Se", "Se", "Se", "Zn", "Zn", "Zn", "Zn", "Se", "Se", "Se", "Se", "Zn", "Zn", "Gd", "Se", "Gd", "Gd", "Zn", "Se", "Se", "Se", "Se", "Zn", "Se", "Gd", "Gd", "Gd", "Gd", "Gd", "Gd", "Gd", "Gd", "Gd", "Gd", "Gd", "Gd"], "cartesian_positions_angstrom": [[-0.083, 3.896, -16.737], [-2.959, 6.491, -16.657], [-5.664, 9.279, -16.638], [3.284, 4.429, -15.292], [0.699, 6.955, -15.143], [-2.29, 9.913, -15.048], [-1.598, 5.225, -14.443], [-4.244, 7.868, -14.505], [-5.809, 9.609, -13.532], [-1.818, 1.54, -12.902], [0.227, 3.482, -12.998], [-7.879, 7.659, -11.62], [-3.033, 6.603, -12.355], [-1.919, 9.449, -12.172], [-0.771, 5.396, -11.01], [1.283, 2.127, -10.507], [-2.174, 2.407, -10.221], [-4.975, 5.905, -9.845], [-2.594, 5.94, -9.396], [-6.063, 8.034, -8.883], [2.088, 3.982, -8.772], [-1.976, 8.1, -8.414], [-2.062, 4.015, -7.999], [-7.93, 7.974, -7.253], [-4.118, 8.129, -7.218], [0.195, 3.957, -7.079], [-0.175, 8.009, -6.796], [0.045, 1.93, -5.722], [0.012, 5.925, -5.6], [-4.043, 6.144, -5.658], [-4.03, 10.057, -5.718], [-6.011, 6.011, -4.25], [2.004, 2.004, -4.25], [-2.004, 2.004, -4.25], [-2.004, 6.011, -4.25], [-6.011, 8.014, -2.834], [2.004, 4.007, -2.834], [-2.004, 4.007, -2.834], [-2.004, 8.014, -2.834], [0.0, 8.014, -1.417], [-4.007, 8.014, -1.417], [4.007, 4.007, -1.417], [0.0, 4.007, -1.417], [-4.007, 6.011, 0.0], [-4.007, 10.018, 0.0], [0.0, 2.004, 0.0], [0.0, 6.011, 0.0], [-2.004, 2.004, 1.417], [-2.004, 6.011, 1.417], [-2.004, 10.018, 1.417], [2.004, 2.004, 1.417], [-2.004, 4.007, 2.834], [-2.004, 8.014, 2.834], [-6.011, 8.014, 2.834], [2.004, 4.007, 2.834], [4.007, 4.007, 4.25], [0.0, 4.007, 4.25], [0.0, 8.014, 4.25], [-4.007, 8.014, 4.25], [0.058, 2.004, 5.636], [-0.013, 6.023, 5.673], [-3.962, 5.996, 5.687], [-3.951, 10.008, 5.636], [-1.963, 2.08, 6.994], [-1.978, 9.951, 7.098], [-5.941, 9.917, 7.044], [-1.974, 6.019, 7.186], [2.108, 4.021, 8.279], [-5.804, 7.941, 8.487], [-1.995, 3.97, 8.585], [-2.057, 8.026, 8.623], [0.176, 4.192, 9.725], [-4.191, 4.949, 9.952], [-3.934, 12.037, 10.342], [2.191, 1.902, 11.316], [-3.939, 7.82, 10.886], [-1.995, 4.588, 11.852], [0.853, 4.007, 12.013], [-2.498, 10.21, 11.85], [-0.418, 7.109, 12.12], [-1.151, 1.544, 12.334], [-3.286, 6.584, 13.737], [-0.415, 3.333, 14.059], [-6.547, 8.054, 14.874], [-1.506, 8.896, 14.192], [-4.888, 10.841, 13.894], [0.929, 5.872, 14.51], [-2.111, 4.936, 15.959], [-4.219, 7.868, 16.276], [0.675, 2.239, 16.498], [-0.678, 7.653, 17.843], [-3.13, 10.628, 17.622], [1.935, 5.089, 18.022], [-3.767, 6.773, 19.382], [-6.337, 9.636, 19.468], [-1.139, 4.146, 19.293]]}}], "notes_on_the_results": {"notes": ["in cells 1 and 2 the two interfaces together are rich in the semiconductor's anions, as the search could choose among a face's endings and add atoms; a real contact with fewer to draw on could have another barrier", "the relaxation of cell 1 stopped before it had settled, so those values aren't a fully relaxed interface's", "at electron barriers under 0.22 eV the Fermi level is inside r²SCAN's own conduction band, whose electrons may hold the barrier up", "in all of its cells the two crystals have mixed, so the interface isn't abrupt: the barrier there is that of the mixed layer found, and not of the contact's own crystal and face, and the interface energy includes the heat of that reaction, as far as this thin cell and short search let it go", "the search could add or remove atoms at the chemical potentials given, as if from a reservoir, and the interface energy includes what that gained; had the two crystals been their only source, with pure elements left over, the same cells would give −2.43 J/m², or less if those elements reacted in turn", "in cell 1 the thin contact has sheared, changed its structure or lost its order, as most atoms in its middle have left its crystal's sites, and the interface energy includes what that gained", "the calculated gap is 0.2 to 0.4 eV narrower than the measured one"]}, "run_times": ["structure search with the learned potential PET-MAD, 2 runs (96 to 156 atoms): 475 to 616 s each on 16 vCPUs (AMD EPYC).", "r²SCAN relaxation in our DFT code, 2 runs (96 to 156 atoms): 1,422 to 4,793 s each on 16 vCPUs (Intel Xeon).", "r²SCAN single point in our DFT code (156 atoms): 1,006 s on 60 vCPUs (AMD EPYC).", "r²SCAN single point in our DFT code (96 atoms): 605 s on 16 vCPUs (Intel Xeon)."]}